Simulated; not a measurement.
{"material": "amorphous As₄₄Ge₂₀Se₃₆", "nominal_atomic_percent": {"As": 44.0, "Ge": 20.0, "Se": 36.0}, "how_its_cells_were_made": "A learned potential (a NEP) cooled 6 melts of about 100 atoms (starting temperature 1200 K) at 0.7 K/ps, under 0.3 GPa, and another, PET-MAD, annealed them. VASP, in r²SCAN+rVV10 without spin, then relaxed each glass's atoms and volume at 0 K. The melts were cooled under a load, which was chosen to bring six trial glasses near their measured densities. So fast a quench leaves more disorder than a real glass has, and the composition may really crystallise or unmix.", "cell": "Number 3 of 6. One cell's values scatter about the glass's.", "atoms_in_the_cell": {"As": 44, "Ge": 20, "Se": 36}, "structure": {"method": "A learned potential's quench, last relaxed in r²SCAN+rVV10 by our DFT code.", "cubic_cell_side_angstrom": 14.152, "positions_angstrom": {"As": [[7.95, 9.84, 1.72], [3.39, 4.63, 1.5], [2.73, 1.04, 7.78], [4.84, 12.49, 0.8], [0.04, 11.67, 13.5], [12.21, 7.56, 10.35], [1.09, 12.16, 1.53], [12.87, 4.02, 2.68], [13.12, 0.47, 3.07], [3.09, 10.52, 12.9], [11.32, 2.56, 5.8], [11.03, 7.69, 5.81], [4.53, 12.75, 10.59], [7.82, 12.96, 3.55], [1.61, 8.67, 12.11], [9.01, 0.42, 9.8], [10.69, 0.5, 2.54], [0.17, 9.23, 14.08], [13.49, 2.04, 1.14], [4.51, 7.73, 0.44], [6.79, 10.72, 3.69], [10.01, 6.06, 3.67], [4.43, 7.18, 7.55], [9.65, 2.2, 4.04], [8.63, 2.19, 8.1], [4.53, 11.08, 2.76], [11.14, 13.85, 13.12], [10.42, 3.92, 2.49], [11.49, 0.24, 9.48], [2.3, 9.93, 1.03], [9.41, 5.6, 11.98], [4.58, 8.96, 9.21], [4.25, 2.9, 13.98], [5.23, 9.26, 12.79], [9.38, 11.92, 1.97], [11.11, 1.72, 0.42], [1.92, 3.14, 13.1], [3.08, 6.76, 12.78], [2.13, 14.11, 0.57], [13.38, 2.45, 4.51], [4.22, 12.53, 4.79], [7.53, 6.38, 3.4], [1.53, 5.37, 14.12], [5.02, 12.76, 8.14]], "Ge": [[8.93, 13.22, 14.02], [2.88, 0.93, 2.64], [2.38, 13.54, 9.71], [0.47, 6.84, 5.7], [6.37, 14.01, 1.92], [12.3, 8.46, 3.81], [2.24, 6.31, 8.11], [9.82, 6.98, 9.93], [1.85, 3.59, 10.71], [7.54, 6.17, 7.06], [5.85, 2.26, 9.7], [0.15, 2.03, 9.95], [6.83, 9.45, 8.31], [6.32, 6.08, 14.08], [11.89, 11.52, 5.89], [10.61, 10.79, 9.32], [3.58, 10.79, 7.91], [6.52, 10.85, 0.01], [7.94, 3.69, 10.12], [11.51, 0.35, 6.98]], "Se": [[5.66, 4.32, 12.59], [1.05, 5.74, 10.07], [13.46, 13.15, 6.51], [9.66, 5.61, 7.96], [7.9, 11.79, 12.44], [9.05, 2.06, 11.55], [12.4, 10.83, 3.68], [0.51, 1.81, 7.62], [1.14, 8.32, 7.45], [8.16, 7.3, 13.12], [6.41, 1.59, 7.44], [8.64, 9.13, 9.93], [12.01, 2.49, 10.18], [7.12, 4.77, 5.19], [3.53, 3.09, 9.0], [11.82, 6.22, 12.31], [12.54, 5.98, 6.45], [1.54, 11.44, 8.95], [3.22, 10.47, 5.6], [5.16, 1.49, 3.14], [7.68, 1.05, 0.34], [0.69, 0.07, 11.19], [11.96, 9.65, 7.39], [7.15, 11.76, 7.88], [7.42, 8.4, 6.24], [2.07, 3.21, 2.97], [2.15, 13.73, 4.5], [1.88, 5.0, 6.14], [5.99, 5.84, 8.82], [10.98, 7.54, 2.04], [9.94, 12.85, 6.16], [11.85, 9.81, 11.15], [0.42, 7.71, 3.53], [11.99, 12.01, 0.25], [7.06, 4.71, 1.77], [5.57, 0.58, 11.38]]}}, "density": {"method": "The volume that VASP's r²SCAN+rVV10 gave after the learned potential's quench.", "known_error": "It was about 4% under the measured density in 32 chalcogenide glasses and films.", "g_per_cm3": 4.45}, "thermal_conductivity": {"method": "Calculated by the harmonic theory of Allen and Feldman, in r²SCAN+rVV10 without spin, by our plane-wave PAW DFT code. That relaxed the cell's atoms again at its volume, to 0.003 eV/Å, and found its force constants by perturbation theory, at 300 eV and Γ. They were interpolated to 4×4×4 wavevectors, with the long-ranged forces of the Born charges. A mode's diffusivity sums its couplings to the others by the heat flux, and we gave that sum's delta function a Gaussian's standard deviation of 0.45 meV, which is four spacings of the lower half of the modes. The modes have Bose–Einstein statistics, and the structure is frozen at every temperature. Anharmonicity, the long free paths of sound waves, any electrons' heat and a film's interfaces are left out.", "known_error": "It usually reads low, and it failed its check on changes. For about 35 chalcogenide glasses and films at room temperature, it gave a median of about 0.75 of the measured value, and 0.6 to 1.15 for eight in ten. Most bulk selenides read about 0.7, as did Ge₂Sb₂Te₅, the best-measured film, while one laboratory's films and two Te-rich glasses mostly read high. It followed the changes among bulk Ge–Ga–Se glasses, but among like tellurides it did worse than assuming none. Other temperatures are unchecked, and many such glasses soften or crystallise below 600 K.", "at_300_k_w_per_m_k": 0.144, "along_x_y_and_z_at_300_k_w_per_m_k": [0.173, 0.149, 0.111], "by_temperature_w_per_m_k": {"100 K": 0.129, "150 K": 0.138, "200 K": 0.141, "250 K": 0.143, "300 K": 0.144, "400 K": 0.145, "500 K": 0.146, "600 K": 0.146}}, "dielectric_response": {"method": "Perturbation theory in r²SCAN+rVV10 by our DFT code, on one shifted k-point, with the ions' part from the harmonic modes at Γ. One soft mode can dominate that part in a cell.", "known_error": "These weren't checked against measurements, and defect levels in a quenched cell's gap can inflate them. In 99 chalcogenide cells the electronic constant was a median 6% above that of a method in VASP, and the static one 9%.", "electronic_dielectric_constant": 9.42, "static_dielectric_constant": 14.6, "mean_born_charges_e": {"As": 0.23, "Ge": 2.04, "Se": -1.42}}, "run_times": ["r²SCAN+rVV10 relaxation, perturbation theory with a field and Allen–Feldman sums in our DFT code (100 atoms): 1,933 s on 16 vCPUs (AMD EPYC)."]}